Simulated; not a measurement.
{"fragment": "cyclo[C(CH2CH3)(SiCl)CHCHCHCH]", "formula": "SiC7H9Cl", "face": "IrSi(011)", "about": "Part of a network of reactions for the thermal atomic layer deposition of IrSi on itself. The slab was cut from the crystal at rev-vdW-DF2's lattice (a = 5.556, b = 3.295, c = 6.265 Å), and is 7.4 Å thick, with its lowest 50% of atoms held and Si outermost. In rev-vdW-DF2 it had the lowest surface energy, by only 1 to 3%, of 38 endings of 9 low-index faces that aren't polar, each in its smallest cell, at chemical potentials midway between those of the film's equilibria with its two neighbouring solids. In rev-vdW-DF2's tests of this slab with Cl, CO and an adatom, a finer k-mesh than the energies' moved an energy of adsorption by up to 0.03 eV (1.6%), and more held layers by 0.07 eV (4.1%), where the percentages are of those energies' mean size.", "method": "Plane-wave PAW DFT. rev-vdW-DF2 made the structures and vibrations, from starts that learned potentials proposed, and r²SCAN+rVV10, optB88-vdW and RPBE are single points on those structures. optB88-vdW is close kin to rev-vdW-DF2, so their agreement shows little, and RPBE has no dispersion, so it binds large fragments too weakly. A star marks what is adsorbed. Each fragment is alone in its cell on a clean face, where a film that grows is crowded and rough. Energies are electronic, with no zero-point energy unless they say so. The slab is Ir48Si48, with its lowest 48 atoms held, in a cell of 1.57 nm² by 25 Å, with a dipole correction. Its k-mesh is 2×2 shifted for structures and 2×2 shifted for energies, which are extrapolated from a Gaussian smearing of 0.2 eV. Each energy had a search for lower electronic states. rev-vdW-DF2's also tested for a magnet, and the other methods have spin only where it found one. Free molecules and solids were relaxed in rev-vdW-DF2 too, in cells and meshes of their own, and each method has one cutoff for them and the slab. Atoms count as bonded within 1.22 times the sum of their covalent radii plus 0.1 Å, and hollows of different stacking aren't told apart. Wavenumbers are with the slab held still, so by the reduced mass the stretch of a bond to one of its atoms is too low, by up to about half where that atom is much the lighter.", "search": "The learned potential PET-MAD relaxed 112 starts, which were made by docking it at random sites. It then tried 96 changes to the lowest. Another learned potential relaxed 144 more starts. DFT relaxed 5 of the proposed structures.", "known_errors": ["Against 9 binding energies of H, O and small molecules on Ru, Rh and Ir, derived from measurements, the mean absolute error was 0.33 eV (29% of the mean size) in rev-vdW-DF2, 0.49 (43%) in r²SCAN+rVV10, 0.33 (29%) in optB88-vdW and 0.29 (25%) in RPBE. In rev-vdW-DF2, all of them were too strong. RPBE's error is mostly that of NH₃ and two alkanes, which it binds too weakly or not at all. In rev-vdW-DF2, 7 differences between them of over 0.2 eV (0.61 on average) were 25% off, and 100% had the right sign. So rev-vdW-DF2 missed our pass mark (0.2 eV and 25%, with differences under 50% off and 85% right in sign). Trends between faces are barely tested. No measured case had a halogen, a precursor or a large ligand, or was on Mo or a compound.", "A random 75 early fragments were searched again, about three times as hard and from another seed. In rev-vdW-DF2 that found a state over 0.1 eV lower (3% of a mean formation energy) in 6 of them, by at most 0.8 eV. The larger ones among them had had about 50 to 65 starts on PET-MAD, where later ones have 112."], "first_starts_that_became_something_else_on_PET-MAD": {"[CH3][CH2][C]12[CH][CH][CH][CH]1[Si]2[Cl]*": 20, "cyclo[C(CH2CH3)CH(SiCl)CHCHCH]*": 6, "cyclo[C(CH2CH3)(Si)CHCHCHCH]* + Cl*": 2, "cyclo[C(CH2CH3)(SiCl)CHCCHCH]* + H*": 1, "others": 1}, "formation_energy_eV": {"reaction": "7 CH4(g) + SiH4(g) + HCl(g) → cyclo[C(CH2CH3)(SiCl)CHCHCHCH]* + 12 H2(g)", "rev-vdW-DF2": 3.73, "r²SCAN+rVV10": 4.29, "optB88-vdW": 3.89, "RPBE": 6.74, "range": "3.01 eV, 65% of their mean size (0.56 eV without RPBE)", "signs": "agree"}, "in_rev-vdW-DF2": {"bonded": "Si to 2 Ir; C to 1 Si (×2); C to 1 Ir", "bonds_to_the_slab_Å": {"Si9–Ir(s)": [2.35, 2.44], "C11–Si(s)": [1.92], "C15–Ir(s)": [2.42], "C17–Si(s)": [1.94]}, "own_bonds_Å": {"C1–C5": 1.53, "C5–C8": 1.54, "C8–Si9": 1.95, "Si9–Cl10": 2.16, "C8–C11": 1.55, "C11–C13": 1.51, "C13–C15": 1.39, "C8–C17": 1.59, "C15–C17": 1.52}, "bader_charge_e": -0.6, "bader_charges_e": {"C1": 0.02, "C5": 0.06, "C8": -0.56, "Si9": 1.8, "Cl10": -0.72, "C11": -0.6, "C13": -0.09, "C15": -0.09, "C17": -0.59}, "work_function_eV": {"clean": 4.95, "with_it": 4.5}, "d_band_centre_of_the_bonded_atoms_when_clean_eV": -2.12, "largest_move_of_a_slab_atom_Å": 0.31, "poses_and_their_eV_above_it_on_the_structures_mesh": [["Si to 2 Ir; C to 1 Si (×2); C to 1 Ir", 0.0], ["Si to 2 Ir; Cl to 1 Si; C to 1 Ir (×3); C to 1 Si", 0.04], ["Si to 2 Ir; Cl to 1 Si; C to 1 Si; C to 1 Ir (×3)", 0.04]], "structure_Å": "C1 0.00 0.00 4.29; H2 -0.70 -0.82 4.05; H3 0.96 -0.22 3.79; H4 0.18 -0.04 5.38; C5 -0.54 1.37 3.87; H6 0.19 2.15 4.14; H7 -1.47 1.60 4.43; C8 -0.84 1.47 2.37; Si9 0.67 1.04 1.20; Cl10 2.09 2.37 2.14; C11 -2.07 0.61 1.98; H12 -2.28 -0.22 2.66; C13 -3.20 1.59 1.81; H14 -4.25 1.32 1.85; C15 -2.73 2.90 1.73; H16 -3.37 3.78 1.80; C17 -1.23 2.96 1.98; H18 -0.94 3.67 2.76; Ir(s) -0.21 1.36 -0.96; Ir(s) 1.82 -0.50 -0.29; Si(s) -2.11 0.14 0.12; Ir(s) -2.88 2.35 -0.62; Si(s) -0.79 3.52 0.17"}, "run_times": ["a search for a fragment's poses with the learned potential PET-MAD (114 atoms): 718 s on 16 vCPUs (AMD EPYC).", "relaxations with a learned potential, and not DFT (114 atoms): 20 s on one shared H100.", "rev-vdW-DF2 relaxation of a slab, 6 runs (96 to 114 atoms): 55 to 756 s each on 16 vCPUs (AMD EPYC, Intel Xeon).", "rev-vdW-DF2 single point on a slab, with a search for lower electronic states, 4 runs (96 to 114 atoms): 29 to 297 s each on 16 vCPUs (AMD EPYC).", "r²SCAN+rVV10 single point on a slab, with a search for lower electronic states, 2 runs (96 to 114 atoms): 116 to 143 s each on 16 vCPUs (AMD EPYC).", "optB88-vdW single point on a slab, with a search for lower electronic states, 2 runs (96 to 114 atoms): 31 to 40 s each on 16 vCPUs (AMD EPYC).", "RPBE single point on a slab, with a search for lower electronic states, 2 runs (96 to 114 atoms): 21 to 42 s each on 16 vCPUs (AMD EPYC).", "rev-vdW-DF2 force constants of an adsorbate by finite differences in the DFT code, 3 runs (114 atoms): 1,007 to 1,096 s each on 16 vCPUs (AMD EPYC, Intel Xeon)."]}